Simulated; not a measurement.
{"formula": "C16H12FeN8", "space_group": "C2/c", "property": "Mössbauer parameters", "of": {"nucleus": "57Fe"}, "method": {"name": "r²SCAN+rVV10", "program": "dft", "known_error": "In our tests its isomer shifts missed 37 measured ones by 0.07 mm/s on average, and its splittings were typically a quarter off, but far more in FeSi, FeP and FeSe and where d orbitals are nearly degenerate."}, "notes": ["The parameters are for atoms at rest. Velocities are for the γ ray of 14.41 keV. The splitting has the sign of eQVzz, for the excited level's tabulated quadrupole moment Q of +160 mb (Stone, IAEA, INDC(NDS)-0833, 2021).", "The isomer shift is against α-iron, at room temperature, from the density at the nucleus by a straight line that is fitted to the measured shifts of 37 sites.", "The remaining notes are on the crystal's structure and ground state.", "The gap in r²SCAN+rVV10 is typically 20 to 30% too narrow, by our tests."], "caution": "The crystal's structure or ground state is in some doubt; see the notes after the results.", "values": {"sites": {"Fe": {"isomer_shift_mm_per_s": 0.38, "quadrupole_splitting_mm_per_s": -0.37, "Vzz_1e21_V_per_m2": -2.18, "asymmetry": 0.31, "Vzz_axis": "towards a neighbouring N"}}}, "structure": {"cell": {"a": 15.967, "b": 9.352, "c": 12.361, "beta": 123.12}, "sites": [["Fe", "4c", 0.25, 0.25, 0], ["C", "8f", 0.0442, 0.172, 0.9427], ["C", "8f", 0.0549, 0.1531, 0.2697], ["C", "8f", 0.1101, 0.2885, 0.3345], ["C", "8f", 0.1062, 0.3516, 0.4338], ["C", "8f", 0.1166, 0.1682, 0.7169], ["C", "8f", 0.1523, 0.4817, 0.4841], ["C", "8f", 0.1657, 0.3597, 0.2952], ["C", "8f", 0.2098, 0.4899, 0.3497], ["N", "8f", 0.047, 0.135, 0.5991], ["N", "8f", 0.1274, 0.2044, 0.9871], ["N", "8f", 0.1829, 0.1928, 0.8221], ["N", "8f", 0.2017, 0.4468, 0.9412], ["H", "8f", 0.0584, 0.1345, 0.1849], ["H", "8f", 0.0667, 0.3005, 0.4719], ["H", "8f", 0.0929, 0.0623, 0.3346], ["H", "8f", 0.1486, 0.4662, 0.0595], ["H", "8f", 0.1738, 0.3147, 0.2205], ["H", "8f", 0.2517, 0.4516, 0.8188]], "relaxed_in": "r²SCAN+rVV10", "starting_structure": "a measured one from the Crystallography Open Database"}, "ground_state": {"method": "r²SCAN+rVV10", "program": "dft", "energy_above_hull_meV_per_atom": 237, "magnetic_order": "none"}, "notes_on_the_results": {"notes": ["By Löwdin's projections, Fe's d orbitals hold 6.59 electrons, and dxy + dx²−y² − (dxz + dyz)/2 − dz² is −0.07, with z along the axis of Vzz. These counts move charge from anions to cations, so they compare only between sites with like neighbours, and to about 0.03 electron. A positive imbalance makes Vzz more positive, but uneven p orbitals, which aren't counted, often outweigh it.", "The remaining notes are on the crystal's structure and ground state.", "Its volume ends 11% smaller than in the measured structure from which it began. The calculation leaves out thermal and zero-point expansion.", "An atom of Fe has a shortest bond of 1.92 Å, against 2.15 in the starting structure. So it may have ended in a lower spin state than the real crystal's, and then the structure, moments and gap aren't the real one's."]}, "run_times": {"this_property": ["r²SCAN+rVV10 single point with electric field gradients (74 atoms, 48 k-points): 29 s on 16 vCPUs (AMD EPYC).", "r²SCAN+rVV10 single point (74 atoms, 48 k-points): 48 s on 16 vCPUs (AMD EPYC).", "Together these used 21 vCPU-minutes."]}}